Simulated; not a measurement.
{"material": "IrSi on AlGaN₂(0001)", "family": "contacts to nitride semiconductors", "design": {"semiconductor": "AlGaN2", "face": "(0001)", "contact": "IrSi"}, "name": "IrSi on AlGaN₂(0001)", "semiconductor": "AlGaN2", "semiconductor_face": "(0001)", "contact": "IrSi", "contact_structure": "MnP type", "contact_space_group": "Pnma", "spin": "none, so any magnetic order is left out", "terminating_element": null, "segregated_element": null, "method": "Periodic cells of alternating semiconductor and contact, each with two interfaces and its own orientation of the contact, which takes the strain. The learned potential PET-MAD chose each cell's endings and arrangement. Our DFT code then relaxed all but the semiconductor's middle in r²SCAN (with that build's own PAW datasets, at 570 eV). That build's own runs of the bulk crystals set its energies and levels against tables of the crystals' lattices, energies of formation and HSE06 band edges. Those tables and the comparison with measurements were made beforehand, with older builds of our DFT code. A barrier joins r²SCAN's Fermi level to the bulk's HSE06 band edges through the electrostatic potential in that middle, with spin–orbit coupling in the valence edge. It is the named face's, and the interface energy is the mean of that face's and the opposite one's. The interface energy is against the bulk semiconductor and the strained contact, whose strain energy is the learned potential's, at the chemical potentials given, which are in the middle of any range that is left free, and against the pure element for any added atoms. That with no reservoir has each cell at the potentials that favour it least, of those that the two crystals allow with the difference between the two mixed elements held as given. A relaxation has settled once its forces are under 0.12 eV/Å and the next step promises under 0.03 eV, or once they are under 0.35 eV/Å and two steps have gained under 0.03 eV.", "check_against_measurements": {"summary": "This method failed its comparison with measurements on such contacts. Against published electron barriers of 13 contacts on GaN and AlN, it was 1.16 eV off (root mean square), though studies of n-type and p-type layers differ by more than that among themselves. Within one study, the difference between two contacts was 1.00 eV off, which is worse than the 0.42 eV of predicting none. AlGaN₂, BN, most compounds and interface energies are unchecked. That comparison came before the search was made to favour stoichiometric faces, and a rerun of most of its cases was still worse than predicting none. The calculated gaps of GaN and AlN are 3.15 and 5.61 eV, against a measured 3.43 (Liu et al., MRS Proceedings) and 6.02 (Physical Review B 82, 075208, 2010). So these values are this method's, and aren't known to be a real contact's.", "properties": {}}, "notes": ["across this face the ordered alloy is a stack of pure planes, and each face is tried with only three of its four endings, so which parent compound's layer the contact meets, and a surplus of up to a plane, needn't be a preference", "on this polar face the barrier is rough, as the potential's slope in the semiconductor's middle is followed in a straight line to the face", "every interface is clean and at 0 K; the search lets the outer 3 to 4 Å of each crystal mix, which for a reactive metal can take up most or all of the contact, as that may be only 11 Å thick", "the search is short and can miss the lowest arrangement, and the barriers have no image lowering or band bending", "the k-mesh is shifted to leave out the zone's centre, so states at a band's very edge aren't sampled; a negative barrier means that the Fermi level lies in the band, and its size is rough", "VASP supplied the band edges' small steps from the k-mesh to the true extrema, and the spin–orbit shift", "the two mixed elements' chemical potentials differ as the energies of formation of AlN and GaN do, or as nearly as the contact allows", "in choosing the cells, any more or less N than a stoichiometric face has was priced at whichever end of the semiconductor's range of chemical potentials favours it least", "AlGaN₂ is an ordered crystal, which stands for the alloy with equal parts", "the search could add or remove outer atoms, so the element that meets the contact needn't be the one that usually ends this face"], "caution": "Some of these results are doubtful; see the notes after them.", "electron_barrier_eV": 0.83, "hole_barrier_eV": 3.35, "hse06_band_gap_eV": 4.18, "interface_energy_J_per_m2": 1.61, "interface_energy_with_no_reservoir_J_per_m2": 2.09, "values_are": "means over the cells", "cells_without_a_result": 0, "barrier_standard_error_eV": 0.3, "barrier_standard_error_is": "from these cells' scatter", "chemical_potentials_against_the_elements_eV": {"Al": -2.6, "Ga": -0.65, "N": -0.65, "Ir": -0.73, "Si": -0.73}, "cells": [{"contact_face": "(010)", "contact_strains_percent": [0.4, -1.7], "area_angstrom2": 34.3, "formula": "Al16Ga20Ir17N35Si16", "electron_barrier_eV": 0.53, "hole_barrier_eV": 3.66, "interface_energy_J_per_m2": 1.62, "rough_electron_barrier_at_the_opposite_face_eV": 1.66, "k_mesh": [6, 4, 1], "largest_force_eV_per_angstrom": 0.121, "relaxation_settled": true, "thickest_mixed_layer_angstrom": 0.0, "contact_atoms": 33, "contact_atoms_over_3.6_angstrom_from_the_semiconductors": 22, "structure_from_the_learned_potential": {"lattice_angstrom": [[-0.0, 5.448, 0.0], [-6.291, 0.0, 0.0], [0.122, -2.176, 36.996]], "species": ["Si", "Si", "Ir", "Ir", "Ir", "Ir", "Si", "Si", "N", "N", "N", "N", "Ga", "Ga", "Ga", "Ga", "N", "N", "N", "N", "Al", "Al", "Al", "Al", "N", "N", "N", "N", "Ga", "Ga", "Ga", "Ga", "N", "N", "N", "N", "Al", "Al", "Al", "Al", "N", "N", "N", "N", "Ga", "Ga", "Ga", "Ga", "N", "N", "N", "N", "Al", "Al", "Al", "Al", "N", "N", "N", "N", "Ga", "Ga", "Ga", "Ga", "Al", "N", "N", "N", "N", "Al", "Al", "Al", "N", "N", "N", "Ga", "Ga", "Ga", "Ga", "Ir", "Si", "Si", "Ir", "Ir", "Ir", "Ir", "Si", "Si", "Ir", "Si", "Ir", "Si", "Si", "Ir", "Si", "Ir", "Ir", "Si", "Ir", "Si", "Si", "Ir", "Si", "Ir"], "cartesian_positions_angstrom": [[-0.432, 4.287, -13.955], [-4.284, 1.562, -13.952], [-2.568, 3.348, -13.878], [-2.149, 0.624, -13.875], [-5.14, 3.188, -12.561], [-5.867, 0.465, -12.562], [-1.128, 2.369, -12.289], [-3.591, 5.091, -12.287], [-1.553, 2.668, -10.582], [-3.166, 5.391, -10.582], [-4.76, 2.77, -10.486], [-6.249, 0.046, -10.485], [-3.181, 1.814, -9.945], [-1.537, 4.538, -9.945], [-6.264, 1.814, -9.774], [-4.746, 4.538, -9.773], [-3.147, 1.811, -7.961], [-1.571, 4.534, -7.961], [-0.003, 1.818, -7.852], [-4.714, 4.543, -7.852], [-1.586, 2.729, -7.329], [-3.132, 0.005, -7.328], [-4.708, 2.718, -7.298], [-0.011, 5.441, -7.299], [-3.139, 5.453, -5.442], [-4.713, 2.72, -5.421], [-0.007, -0.004, -5.422], [-1.582, 2.729, -5.442], [-4.715, 4.543, -4.76], [-6.296, 1.819, -4.76], [-1.577, 4.539, -4.751], [-3.143, 1.815, -4.751], [-4.718, 4.54, -2.798], [-6.291, 1.816, -2.798], [-1.573, 4.54, -2.798], [-3.145, 1.816, -2.798], [-3.145, 5.448, -2.226], [-4.718, 2.724, -2.226], [0.0, 0.0, -2.226], [-1.573, 2.724, -2.226], [-3.145, 5.448, -0.334], [-4.718, 2.724, -0.334], [0.0, 0.0, -0.334], [-1.573, 2.724, -0.334], [-4.718, 4.54, 0.334], [-6.291, 1.816, 0.334], [-1.573, 4.54, 0.334], [-3.145, 1.816, 0.334], [-4.718, 4.54, 2.3], [-6.291, 1.816, 2.3], [-1.573, 4.54, 2.3], [-3.145, 1.816, 2.3], [-3.145, 5.448, 2.872], [-4.718, 2.724, 2.872], [0.0, 0.0, 2.872], [-1.573, 2.724, 2.872], [-3.133, 5.441, 4.772], [-4.72, 2.727, 4.858], [-0.017, -0.005, 4.768], [-1.571, 2.735, 4.767], [-4.723, 4.599, 5.397], [-6.335, 1.792, 5.395], [-1.572, 4.531, 5.458], [-3.1, 1.795, 5.391], [-4.716, 2.723, 7.454], [-1.572, 4.54, 7.416], [-3.125, 1.811, 7.397], [-0.012, 1.802, 7.407], [-4.731, 4.562, 7.418], [-3.136, -0.001, 8.012], [-1.569, 2.738, 8.021], [-0.027, 5.446, 8.044], [-3.152, 5.428, 9.862], [-1.524, 2.712, 9.875], [-0.043, 0.016, 9.932], [-4.743, 4.638, 10.595], [-6.307, 1.807, 10.666], [-2.952, 1.704, 10.756], [-1.636, 4.487, 10.794], [-4.611, 2.839, 12.164], [-0.371, 2.209, 13.207], [-4.155, 4.931, 13.247], [-2.527, 1.228, 13.2], [-1.988, 3.965, 13.272], [-5.128, 1.148, 14.688], [-5.66, 3.856, 14.746], [-1.076, 0.146, 14.776], [-3.412, 2.818, 14.833], [-1.955, 3.851, 16.425], [-4.265, 4.88, 16.467], [-2.518, 1.12, 16.451], [-0.214, 2.125, 16.472], [-1.079, 0.147, 18.108], [-5.124, 1.162, 18.196], [-3.398, 2.867, 18.094], [-5.64, 3.886, 18.176], [-1.981, 3.852, 19.742], [-4.214, 4.86, 19.8], [-2.493, 1.128, 19.766], [-0.265, 2.141, 19.807], [-1.095, 0.127, 21.42], [-5.068, 1.124, 21.474], [-3.375, 2.858, 21.418], [-5.696, 3.848, 21.476]]}, "structure_relaxed_in_r2scan": {"lattice_angstrom": [[0.0, 5.448, 0.0], [-6.291, 0.0, 0.0], [0.136, -2.2, 36.838]], "species": ["Si", "Si", "Ir", "Ir", "Ir", "Ir", "Si", "Si", "N", "N", "N", "N", "Ga", "Ga", "Ga", "Ga", "N", "N", "N", "N", "Al", "Al", "Al", "Al", "N", "N", "N", "N", "Ga", "Ga", "Ga", "Ga", "N", "N", "N", "N", "Al", "Al", "Al", "Al", "N", "N", "N", "N", "Ga", "Ga", "Ga", "Ga", "N", "N", "N", "N", "Al", "Al", "Al", "Al", "N", "N", "N", "N", "Ga", "Ga", "Ga", "Ga", "Al", "N", "N", "N", "N", "Al", "Al", "Al", "N", "N", "N", "Ga", "Ga", "Ga", "Ga", "Ir", "Si", "Si", "Ir", "Ir", "Ir", "Ir", "Si", "Si", "Ir", "Si", "Ir", "Si", "Si", "Ir", "Si", "Ir", "Ir", "Si", "Ir", "Si", "Si", "Ir", "Si", "Ir"], "cartesian_positions_angstrom": [[-0.447, 4.299, -13.916], [-4.273, 1.575, -13.916], [-2.62, 3.39, -13.891], [-2.1, 0.666, -13.892], [-5.134, 3.208, -12.521], [-5.875, 0.482, -12.52], [-1.143, 2.39, -12.301], [-3.572, 5.112, -12.302], [-1.557, 2.665, -10.564], [-3.159, 5.389, -10.565], [-4.766, 2.765, -10.437], [-6.241, 0.041, -10.436], [-3.185, 1.81, -9.958], [-1.532, 4.534, -9.958], [-6.275, 1.814, -9.772], [-4.732, 4.537, -9.772], [-3.147, 1.808, -7.943], [-1.57, 4.533, -7.943], [-0.008, 1.821, -7.827], [-4.71, 4.544, -7.828], [-1.589, 2.73, -7.333], [-3.129, 0.005, -7.333], [-4.707, 2.717, -7.311], [-0.009, 5.442, -7.311], [-3.136, 5.454, -5.428], [-4.712, 2.72, -5.413], [-0.006, -0.004, -5.412], [-1.581, 2.73, -5.428], [-4.713, 4.542, -4.773], [-6.295, 1.818, -4.773], [-1.575, 4.539, -4.761], [-3.143, 1.816, -4.761], [-4.718, 4.54, -2.798], [-6.291, 1.816, -2.798], [-1.573, 4.54, -2.798], [-3.145, 1.816, -2.798], [-3.145, 5.448, -2.226], [-4.718, 2.724, -2.226], [0.0, 0.0, -2.226], [-1.573, 2.724, -2.226], [-3.145, 5.448, -0.334], [-4.718, 2.724, -0.334], [0.0, 0.0, -0.334], [-1.573, 2.724, -0.334], [-4.718, 4.54, 0.334], [-6.291, 1.816, 0.334], [-1.573, 4.54, 0.334], [-3.145, 1.816, 0.334], [-4.718, 4.54, 2.3], [-6.291, 1.816, 2.3], [-1.573, 4.54, 2.3], [-3.145, 1.816, 2.3], [-3.145, 5.448, 2.872], [-4.718, 2.724, 2.872], [0.0, 0.0, 2.872], [-1.573, 2.724, 2.872], [-3.147, 5.447, 4.769], [-4.721, 2.728, 4.782], [-0.005, -0.001, 4.765], [-1.574, 2.727, 4.765], [-4.724, 4.556, 5.432], [-6.304, 1.809, 5.423], [-1.574, 4.54, 5.448], [-3.136, 1.813, 5.424], [-4.723, 2.718, 7.802], [-1.577, 4.544, 7.389], [-3.145, 1.819, 7.396], [-0.008, 1.81, 7.396], [-4.731, 4.545, 7.42], [-3.133, 0.001, 8.02], [-1.576, 2.744, 8.021], [-0.034, 5.447, 8.042], [-3.134, 5.436, 9.861], [-1.53, 2.725, 9.858], [-0.045, 0.02, 9.914], [-4.736, 4.635, 10.559], [-6.272, 1.841, 10.619], [-2.924, 1.71, 10.792], [-1.626, 4.488, 10.804], [-4.633, 2.879, 12.156], [-0.368, 2.149, 13.181], [-4.115, 4.95, 13.234], [-2.521, 1.238, 13.195], [-1.954, 3.963, 13.265], [-5.106, 1.123, 14.695], [-5.657, 3.832, 14.691], [-1.047, 0.148, 14.754], [-3.408, 2.843, 14.812], [-1.92, 3.857, 16.392], [-4.236, 4.851, 16.413], [-2.515, 1.125, 16.416], [-0.227, 2.112, 16.424], [-1.056, 0.159, 18.06], [-5.094, 1.159, 18.097], [-3.388, 2.881, 18.043], [-5.643, 3.882, 18.086], [-1.939, 3.858, 19.703], [-4.202, 4.839, 19.709], [-2.51, 1.135, 19.72], [-0.247, 2.116, 19.715], [-1.034, 0.141, 21.301], [-5.06, 1.104, 21.387], [-3.412, 2.868, 21.299], [-5.678, 3.828, 21.384]]}}, {"contact_face": "(001)", "contact_strains_percent": [-1.7, -3.3], "area_angstrom2": 34.3, "formula": "Al16Ga16Ir20N34Si22", "electron_barrier_eV": 1.13, "hole_barrier_eV": 3.05, "interface_energy_J_per_m2": 1.6, "rough_electron_barrier_at_the_opposite_face_eV": 1.72, "k_mesh": [6, 6, 1], "largest_force_eV_per_angstrom": 0.022, "relaxation_settled": true, "thickest_mixed_layer_angstrom": 0.0, "contact_atoms": 42, "contact_atoms_over_3.6_angstrom_from_the_semiconductors": 32, "structure_from_the_learned_potential": {"lattice_angstrom": [[6.291, -0.0, 0.0], [-3.145, 5.448, 0.0], [-0.7, 1.416, 38.443]], "species": ["Si", "Si", "Si", "Si", "Ir", "Ir", "Ir", "Ir", "Si", "Si", "N", "N", "N", "N", "Ga", "Ga", "Ga", "Ga", "N", "N", "N", "N", "Al", "Al", "Al", "Al", "N", "N", "N", "N", "Ga", "Ga", "Ga", "Ga", "N", "N", "N", "N", "Al", "Al", "Al", "Al", "N", "N", "N", "N", "Ga", "Ga", "Ga", "Ga", "N", "N", "N", "N", "Al", "Al", "Al", "Al", "N", "N", "N", "N", "Ga", "Ga", "Ga", "Ga", "Al", "Al", "N", "N", "N", "N", "Al", "Al", "N", "N", "Si", "Si", "Si", "Si", "Ir", "Ir", "Ir", "Ir", "Si", "Si", "Si", "Si", "Ir", "Ir", "Ir", "Ir", "Si", "Si", "Si", "Si", "Ir", "Ir", "Ir", "Ir", "Si", "Si", "Si", "Si", "Ir", "Ir", "Ir", "Ir"], "cartesian_positions_angstrom": [[1.864, 4.702, -15.144], [3.437, 1.978, -15.144], [-1.944, 4.319, -14.354], [-0.372, 1.595, -14.354], [0.318, 3.81, -13.645], [1.891, 1.086, -13.645], [4.23, 2.438, -12.787], [2.657, 5.162, -12.787], [3.459, 0.176, -12.157], [1.886, 2.9, -12.157], [4.697, 2.71, -10.604], [3.124, 5.434, -10.604], [3.173, 0.015, -10.447], [1.6, 2.739, -10.447], [-0.031, 1.796, -9.957], [-1.604, 4.52, -9.957], [1.622, 4.568, -9.773], [3.195, 1.844, -9.773], [-0.003, 1.813, -7.948], [-1.575, 4.537, -7.948], [1.574, 4.54, -7.859], [3.147, 1.816, -7.859], [-1.558, 2.731, -7.321], [0.014, 0.007, -7.321], [-0.015, 5.438, -7.309], [1.558, 2.714, -7.309], [0.004, 0.003, -5.433], [-1.569, 2.727, -5.433], [3.14, -0.002, -5.427], [1.567, 2.722, -5.427], [1.573, 4.541, -4.761], [3.146, 1.817, -4.761], [-1.574, 4.54, -4.753], [-0.002, 1.816, -4.753], [1.573, 4.54, -2.798], [3.145, 1.816, -2.798], [-1.573, 4.54, -2.798], [0.0, 1.816, -2.798], [0.0, 0.0, -2.226], [-1.573, 2.724, -2.226], [3.145, -0.0, -2.226], [1.573, 2.724, -2.226], [0.0, 0.0, -0.334], [-1.573, 2.724, -0.334], [3.145, -0.0, -0.334], [1.573, 2.724, -0.334], [1.573, 4.54, 0.334], [3.145, 1.816, 0.334], [-1.573, 4.54, 0.334], [0.0, 1.816, 0.334], [1.573, 4.54, 2.3], [3.145, 1.816, 2.3], [-1.573, 4.54, 2.3], [0.0, 1.816, 2.3], [0.0, 0.0, 2.872], [-1.573, 2.724, 2.872], [3.145, -0.0, 2.872], [1.573, 2.724, 2.872], [0.008, 0.006, 4.793], [-1.565, 2.73, 4.793], [3.135, -0.004, 4.77], [1.562, 2.72, 4.77], [1.57, 4.54, 5.387], [3.142, 1.816, 5.386], [-1.571, 4.543, 5.444], [0.002, 1.819, 5.444], [1.606, 2.745, 7.926], [0.034, 5.468, 7.926], [3.14, 1.813, 7.343], [1.567, 4.537, 7.345], [-1.564, 4.547, 7.485], [0.009, 1.822, 7.485], [-1.602, 2.709, 7.968], [-0.03, -0.015, 7.969], [4.362, 2.52, 9.845], [2.788, 5.244, 9.846], [2.675, 3.364, 10.291], [4.247, 0.641, 10.291], [-1.012, 3.05, 11.276], [0.56, 0.326, 11.276], [-0.352, 5.247, 12.01], [1.22, 2.523, 12.01], [3.572, 3.883, 12.748], [5.145, 1.159, 12.748], [2.884, 1.669, 13.618], [1.312, 4.393, 13.618], [-1.233, 4.735, 14.377], [0.339, 2.011, 14.377], [-1.943, 2.512, 15.37], [-0.37, -0.212, 15.37], [1.99, 1.15, 15.844], [0.417, 3.874, 15.844], [2.707, 3.379, 16.846], [4.28, 0.655, 16.846], [-1.052, 3.024, 17.602], [0.521, 0.3, 17.602], [2.795, -0.202, 18.513], [1.222, 2.522, 18.513], [-2.712, 3.884, 19.122], [-1.139, 1.16, 19.122], [2.873, 1.66, 20.052], [1.3, 4.384, 20.052], [-1.229, 4.736, 20.803], [0.344, 2.012, 20.803], [-1.941, 2.512, 21.8], [-0.369, -0.212, 21.8], [1.989, 1.148, 22.252], [0.416, 3.872, 22.252]]}, "structure_relaxed_in_r2scan": {"lattice_angstrom": [[6.291, 0.0, 0.0], [-3.145, 5.448, 0.0], [-0.71, 1.408, 38.47]], "species": ["Si", "Si", "Si", "Si", "Ir", "Ir", "Ir", "Ir", "Si", "Si", "N", "N", "N", "N", "Ga", "Ga", "Ga", "Ga", "N", "N", "N", "N", "Al", "Al", "Al", "Al", "N", "N", "N", "N", "Ga", "Ga", "Ga", "Ga", "N", "N", "N", "N", "Al", "Al", "Al", "Al", "N", "N", "N", "N", "Ga", "Ga", "Ga", "Ga", "N", "N", "N", "N", "Al", "Al", "Al", "Al", "N", "N", "N", "N", "Ga", "Ga", "Ga", "Ga", "Al", "Al", "N", "N", "N", "N", "Al", "Al", "N", "N", "Si", "Si", "Si", "Si", "Ir", "Ir", "Ir", "Ir", "Si", "Si", "Si", "Si", "Ir", "Ir", "Ir", "Ir", "Si", "Si", "Si", "Si", "Ir", "Ir", "Ir", "Ir", "Si", "Si", "Si", "Si", "Ir", "Ir", "Ir", "Ir"], "cartesian_positions_angstrom": [[1.84, 4.694, -15.161], [3.413, 1.97, -15.161], [-1.969, 4.311, -14.395], [-0.396, 1.587, -14.395], [0.293, 3.8, -13.628], [1.866, 1.076, -13.628], [4.22, 2.436, -12.804], [2.647, 5.16, -12.804], [3.459, 0.18, -12.158], [1.886, 2.904, -12.158], [4.7, 2.713, -10.573], [3.127, 5.437, -10.573], [3.18, 0.02, -10.439], [1.608, 2.744, -10.439], [-0.031, 1.798, -9.962], [-1.604, 4.522, -9.962], [1.626, 4.57, -9.771], [3.199, 1.846, -9.771], [-0.0, 1.816, -7.932], [-1.573, 4.54, -7.932], [1.573, 4.54, -7.846], [3.146, 1.816, -7.846], [-1.557, 2.733, -7.327], [0.015, 0.009, -7.327], [-0.014, 5.439, -7.31], [1.558, 2.715, -7.31], [0.005, 0.003, -5.426], [-1.568, 2.727, -5.426], [3.142, -0.002, -5.417], [1.569, 2.722, -5.417], [1.575, 4.541, -4.767], [3.148, 1.817, -4.767], [-1.574, 4.539, -4.759], [-0.001, 1.815, -4.759], [1.573, 4.54, -2.798], [3.145, 1.816, -2.798], [-1.573, 4.54, -2.798], [0.0, 1.816, -2.798], [0.0, 0.0, -2.226], [-1.573, 2.724, -2.226], [3.145, 0.0, -2.226], [1.573, 2.724, -2.226], [0.0, 0.0, -0.334], [-1.573, 2.724, -0.334], [3.145, 0.0, -0.334], [1.573, 2.724, -0.334], [1.573, 4.54, 0.334], [3.145, 1.816, 0.334], [-1.573, 4.54, 0.334], [0.0, 1.816, 0.334], [1.573, 4.54, 2.3], [3.145, 1.816, 2.3], [-1.573, 4.54, 2.3], [0.0, 1.816, 2.3], [0.0, 0.0, 2.872], [-1.573, 2.724, 2.872], [3.145, 0.0, 2.872], [1.573, 2.724, 2.872], [0.016, 0.01, 4.781], [-1.557, 2.734, 4.781], [3.137, -0.004, 4.757], [1.564, 2.72, 4.757], [1.574, 4.541, 5.391], [3.147, 1.817, 5.391], [-1.566, 4.544, 5.464], [0.007, 1.82, 5.464], [1.626, 2.756, 7.956], [0.053, 5.48, 7.956], [3.15, 1.82, 7.319], [1.577, 4.544, 7.319], [-1.557, 4.549, 7.484], [0.015, 1.826, 7.484], [-1.601, 2.708, 7.994], [-0.028, -0.016, 7.994], [4.329, 2.5, 9.862], [2.756, 5.224, 9.862], [2.617, 3.327, 10.27], [4.19, 0.603, 10.27], [-1.048, 3.028, 11.307], [0.525, 0.304, 11.307], [-0.374, 5.231, 12.012], [1.199, 2.507, 12.012], [3.546, 3.864, 12.773], [5.119, 1.14, 12.773], [2.847, 1.644, 13.626], [1.274, 4.368, 13.626], [-1.251, 4.727, 14.401], [0.322, 2.003, 14.401], [-1.955, 2.505, 15.382], [-0.382, -0.219, 15.382], [1.98, 1.145, 15.874], [0.407, 3.869, 15.874], [2.688, 3.369, 16.871], [4.26, 0.645, 16.871], [-1.082, 3.009, 17.617], [0.491, 0.285, 17.617], [2.762, -0.22, 18.541], [1.189, 2.504, 18.541], [-2.742, 3.866, 19.137], [-1.169, 1.142, 19.137], [2.848, 1.646, 20.073], [1.276, 4.37, 20.073], [-1.245, 4.73, 20.817], [0.327, 2.006, 20.817], [-1.942, 2.512, 21.814], [-0.37, -0.212, 21.814], [1.99, 1.151, 22.287], [0.417, 3.875, 22.287]]}}], "notes_on_the_results": {"notes": ["the search could add or remove atoms at the chemical potentials given, as if from a reservoir, and the interface energy includes what that gained; had the two crystals been their only source, with pure elements left over or the alloy's proportions shifted, the same cells would give 2.09 J/m², or less if those elements reacted in turn", "the learned potential has this contact's own cell up to 5% from r²SCAN's, so its choice of cells, and the strain energy that the interface energy rests on, are less sure"]}, "run_times": ["structure search with the learned potential PET-MAD, 2 runs (104 to 108 atoms): 538 to 545 s each on 16 vCPUs (AMD EPYC).", "r²SCAN relaxation of a contact's cell in our DFT code, 2 runs (104 to 108 atoms): 128 to 436 s each on 16 vCPUs (AMD EPYC, Intel Xeon).", "r²SCAN single point of a contact's cell in our DFT code, 2 runs (104 to 108 atoms): 76 to 175 s each on 16 vCPUs (AMD EPYC, Intel Xeon).", "r²SCAN single point of the bulk semiconductor in our DFT code (4 atoms): 5 s on 16 vCPUs (Intel Xeon).", "r²SCAN single points of the bulk references in our DFT code, 3 runs (1 to 4 atoms): 10 to 19 s each on 8 vCPUs (Intel Xeon).", "r²SCAN single points of the bulk references in our DFT code, 4 runs (1 to 8 atoms): 3 to 7 s each on 16 vCPUs (AMD EPYC, Intel Xeon)."]}